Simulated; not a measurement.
{"formula": "Li6HgSn", "space_group": "R-3m", "property": "Bader charges", "method": {"name": "r²SCAN, with Bader's analysis of the density", "program": "our DFT code", "known_error": "In our tests on over 100 crystals, our DFT code's and VASP's mean charges of an element differed by 0.01 e in the median, and by about 0.3 e at most, in perchlorates, where our DFT code's match a calculation with all the electrons."}, "notes": ["A Bader charge is not an oxidation state: in a salt it's usually smaller, and in an alloy it also counts how the atoms share the space.", "Our own script averages the atoms' charges, and gives any maximum of the density on a bond between two like atoms of a non-metal or metalloid to those atoms.", "Electrons between the atoms, as in an electride, count as an atom's unless the density has a maximum there.", "The values leave out spin–orbit coupling."], "structure": {"cell": {"a": 4.637, "c": 22.617}, "sites": [["Li", "6c", 0, 0, 0.1243], ["Li", "6c", 0, 0, 0.2419], ["Li", "6c", 0, 0, 0.3736], ["Hg", "3a", 0, 0, 0], ["Sn", "3b", 0, 0, 0.5]], "relaxed_in": "r²SCAN", "starting_structure": "a calculated one from the Alexandria database"}, "values": {"mean_charges_e": {"Li": 0.85, "Hg": -2.22, "Sn": -2.86}, "mean_basin_volumes_Å3": {"Li": 4.0, "Hg": 55.4, "Sn": 60.9}}, "ground_state": {"method": "r²SCAN", "program": "our DFT code", "energy_above_hull_meV_per_atom": 11, "magnetic_order": "none"}, "run_times": {"this_property": ["Our DFT code, r²SCAN single point with Bader charges (8 atoms, 784 k-points): 23 s on 4 vCPUs (Intel Xeon)."]}}